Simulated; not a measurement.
{"material": "amorphous Y₂O₃", "defect": "interstitial N", "method": "These results are calculated by density functional theory, in the hybrid HSE06 unless a key names another functional. The film is modelled by 6 periodic cells, with no surface, which were chosen from 12 for a low energy and a wide gap. First the learned potential PET-MAD-S 1.6 quenched them from the melt at about 600 K/ps, with springs to keep hot anions from pairing. r²SCAN then aged each by keeping whichever of over 100 local disturbances lowered it, and r²SCAN+rVV10 relaxed it to zero stress. Plain r²SCAN then relaxed its atoms once more. Each site is a random hollow of a cell. The film only relaxes about the defect, and isn't melted or annealed with it, so an impurity that was there during growth may be bonded otherwise. The search can move the defect by a bond or more, and to another place at each charge. Our plane-wave PAW DFT code relaxed each charge at fixed volume and spin, first in r²SCAN (500 eV) from distorted starts and from the neighbouring charges' structures, and then in HSE06 (450 eV) from the best of those, at the k-point (¼, ¼, ¼), with Γ too for the band edges. Spin–orbit coupling and zero-point motion are left out. Charged cells have Kumagai and Oba's correction, and vertical levels that of Gake et al., both in our own code, with the film's dielectric constants from perturbation theory in r²SCAN, at Γ in one to three of its cells.", "known_error": "In our tests, mostly on vacancies, H and main-group guests in oxides and nitrides, a site's thermodynamic level in HSE06 moved by 0.05 eV in VASP at the same structures (root mean square), by 0.2 in a cell four times as large, and by 0.2 with 60% more starts, which moved a mean of six sites by 0.1. Most hardly moved, and a few by 1 eV or more. Those starts moved HSE06's vertical levels by 0.4 eV, and formation energies in both HSE06 and r²SCAN by 0.2, apart from two sites in Si₃N₄. Where we compared them, HSE06's gaps of such cells lay from about 1.5 eV under measured ones (SiO₂ and AlN) to about 1 over (Nb₂O₅), so whether a level near an edge is in a real film's gap isn't settled.", "check_against_measurements": "In HSE06, eleven vertical levels in amorphous oxides were 0.9 eV from measured absorption, photoemission and detrapping energies (root mean square), which misses our bar of 0.6, though an absorption also has the attraction that these leave out. The error in a change was 1.2 eV, against 2.1 for predicting none. HSE06's thermodynamic levels in two silicate glasses failed against redox potentials in melts: under 80% of pairs were in order, and changes were worse than predicting none. A melt compensates each charge and these cells don't, and the errors follow the defect's charge, by about 1 eV for each unit.", "definitions": "A level is the Fermi level at which two relaxed charges are equal in energy, whatever barrier lies between them. A vertical level keeps the atoms of its first charge, and has no attraction between electron and hole. Each method's edges are its own highest filled and lowest empty levels of the same cell with nothing added. They can be tail states, and they and the film's own traps can lie on the miscoordinated atoms that a fast quench leaves. U is the level at which a charge gains an electron less that at which it loses one. It is given only at sites where every carrier is on or beside the defect, so its mean needn't be the difference of the mean levels. A carrier counts as spread if under about half of it lies in a sphere of 15 atoms' volume. So small a cell can't hold a shallow, hydrogen-like state. A state with no unpaired electron is spin-restricted. Each method has its own state of each charge, which is the lowest that it found, except that one with a spread carrier has to be 0.7 eV lower to count, and one with a carrier trapped elsewhere 0.5 eV. Charges that weren't tried can be lower, as the film itself can trap further carriers. A bond is any contact within 0.45 Å of the covalent radii's sum that no third atom bridges at over 80°. Formation energies have the Fermi level at the method's own valence edge, and exchange atoms with N₂ molecules. They leave out what the glass itself gained, where undoing the defect shows a gain. An atom's spin or share is that in its Voronoi cell.", "charges_tried": ["+1", "0", "−1", "−2", "−3"], "site": "6 of 6", "place_angstrom": [10.09, 8.7, 7.45], "the_host_cells_atoms_by_number_of_bonds_in_r2scan": {"O": {"3": 6, "4": 49, "5": 8}, "Y": {"5": 8, "6": 24, "7": 10}}, "structure_before_relaxing_made_from_the_r2scan_host": {"lattice_angstrom": [[11.605, -0.215, 0.183], [-0.215, 11.305, 0.391], [0.176, 0.379, 11.772]], "positions_angstrom": {"O1": [-0.41, 0.93, 12.12], "O2": [6.47, 3.55, 2.12], "O3": [4.42, 1.13, 8.62], "O4": [11.68, 0.71, 3.46], "O5": [8.88, 2.9, -0.3], "O6": [1.23, 11.81, 10.19], "O7": [3.0, 3.74, 3.3], "O8": [2.15, 9.4, 5.01], "O9": [9.16, 2.16, 5.66], "O10": [8.47, 10.74, 4.76], "O11": [7.64, 7.24, 1.96], "O12": [4.98, 7.55, 0.39], "O13": [8.04, 4.28, 8.83], "O14": [4.86, 3.92, 7.53], "O15": [8.66, 6.51, 5.47], "O16": [3.49, 5.86, 12.77], "O17": [0.85, 2.41, 6.83], "O18": [4.83, 4.09, 11.11], "O19": [11.3, 9.47, 8.98], "O20": [5.01, 6.1, 3.46], "O21": [5.11, 1.3, 1.24], "O22": [7.23, 9.46, 10.69], "O23": [4.6, -0.33, 10.94], "O24": [2.34, 4.78, 6.67], "O25": [6.36, 1.34, 4.34], "O26": [8.98, 1.95, 2.37], "O27": [11.36, -3.45, 5.2], "O28": [9.47, 0.13, 8.79], "O29": [1.27, 5.85, 9.19], "O30": [10.18, 9.02, 3.08], "O31": [7.47, 10.83, 1.96], "O32": [4.38, 6.94, 6.11], "O33": [2.37, 1.24, 0.44], "O34": [9.74, 6.92, 9.36], "O35": [5.02, 9.41, 8.68], "O36": [10.98, -0.19, 6.25], "O37": [11.0, 2.53, 9.35], "O38": [3.23, 0.76, 3.18], "O39": [2.44, 7.26, 3.02], "O40": [6.64, 6.77, 8.23], "O41": [6.85, 1.7, 10.5], "O42": [1.17, 6.44, 0.11], "O43": [11.4, 6.46, 3.01], "O44": [8.24, 9.14, 7.31], "O45": [4.02, 2.17, 5.59], "O46": [4.13, 6.34, 9.62], "O47": [10.5, 8.8, 11.59], "O48": [11.62, 3.65, 3.72], "O49": [10.12, 5.8, 12.34], "O50": [1.66, 9.56, 1.69], "O51": [8.98, 4.79, 3.36], "O52": [2.45, 3.23, 9.67], "O53": [2.2, -0.04, 7.03], "O54": [4.93, 9.97, 5.59], "O55": [4.92, 9.47, 2.63], "O56": [7.24, 1.13, 7.72], "O57": [1.97, 8.42, 8.15], "O58": [10.48, 4.89, 6.88], "O59": [6.31, 4.12, 5.04], "O60": [6.84, 8.33, 4.67], "O61": [0.95, 3.95, 12.55], "O62": [1.82, 8.77, -0.97], "O63": [6.85, 6.02, 11.0], "Y64": [6.01, 2.39, 6.48], "Y65": [12.11, 10.28, 11.99], "Y66": [0.63, 9.45, 6.77], "Y67": [9.24, 9.2, 9.6], "Y68": [9.89, -0.1, 2.38], "Y69": [11.25, 1.9, 5.21], "Y70": [2.97, 6.59, 7.81], "Y71": [7.95, 2.93, 3.99], "Y72": [4.27, 2.02, 10.8], "Y73": [4.12, 8.07, 4.18], "Y74": [10.21, 3.65, 1.7], "Y75": [6.04, 11.23, 9.72], "Y76": [6.54, 8.94, 1.12], "Y77": [1.57, 5.32, 2.31], "Y78": [12.02, 4.1, 8.07], "Y79": [7.13, 6.16, 3.88], "Y80": [2.92, 10.37, 9.27], "Y81": [4.12, 4.8, 5.22], "Y82": [8.73, 6.05, 7.61], "Y83": [3.48, 10.9, 1.71], "Y84": [4.79, 2.4, 3.14], "Y85": [0.05, 0.7, 8.11], "Y86": [0.46, 7.74, 9.99], "Y87": [3.21, 11.25, 5.59], "Y88": [0.73, 8.62, 3.51], "Y89": [3.0, 2.51, 7.56], "Y90": [2.8, 7.74, 0.74], "Y91": [7.24, 1.73, 0.84], "Y92": [6.44, 10.56, 4.01], "Y93": [8.85, 5.36, 10.76], "Y94": [1.61, 2.08, 2.36], "Y95": [0.57, 1.98, -0.86], "Y96": [9.12, 8.68, 5.16], "Y97": [5.59, 5.66, 12.82], "Y98": [9.82, 7.26, 1.63], "Y99": [5.84, 4.81, 9.26], "Y100": [2.65, 5.15, 10.88], "Y101": [10.55, 5.49, 4.78], "Y102": [6.04, 8.44, 6.84], "Y103": [8.75, 2.23, 9.43], "Y104": [8.59, 11.41, 6.92], "Y105": [5.78, 7.83, 10.08], "N106": [10.09, 8.7, 7.45]}}, "gap_in_hse06_ev": 5.1, "gap_in_r2scan_ev": 4.08, "levels": [{"charges": "+1/0", "above_valence_edge_in_hse06_ev": 1.72, "below_conduction_edge_in_hse06_ev": 3.39, "above_valence_edge_in_r2scan_ev": 0.88}, {"charges": "0/−1", "above_valence_edge_in_hse06_ev": 1.9, "below_conduction_edge_in_hse06_ev": 3.21, "above_valence_edge_in_r2scan_ev": 1.04}, {"charges": "−1/−2", "above_valence_edge_in_hse06_ev": 3.39, "below_conduction_edge_in_hse06_ev": 1.71, "above_valence_edge_in_r2scan_ev": 2.43}, {"charges": "−2/−3", "above_valence_edge_in_hse06_ev": 2.3, "below_conduction_edge_in_hse06_ev": 2.8, "above_valence_edge_in_r2scan_ev": 1.54}, {"charges": "−1/−3", "above_valence_edge_in_hse06_ev": 2.84, "below_conduction_edge_in_hse06_ev": 2.26, "above_valence_edge_in_r2scan_ev": 1.99}], "vertical_levels": [{"from_charge": "+1", "to_charge": "0", "above_valence_edge_in_hse06_ev": 3.25, "below_conduction_edge_in_hse06_ev": 1.85}, {"from_charge": "0", "to_charge": "+1", "above_valence_edge_in_hse06_ev": 0.26, "below_conduction_edge_in_hse06_ev": 4.85}, {"from_charge": "0", "to_charge": "−1", "above_valence_edge_in_hse06_ev": 3.36, "below_conduction_edge_in_hse06_ev": 1.74}, {"from_charge": "−1", "to_charge": "0", "above_valence_edge_in_hse06_ev": 0.44, "below_conduction_edge_in_hse06_ev": 4.66}, {"from_charge": "−2", "to_charge": "−1", "above_valence_edge_in_hse06_ev": 0.67, "below_conduction_edge_in_hse06_ev": 4.43}, {"from_charge": "−2", "to_charge": "−3", "above_valence_edge_in_hse06_ev": 4.3, "below_conduction_edge_in_hse06_ev": 0.8}, {"from_charge": "−3", "to_charge": "−2", "above_valence_edge_in_hse06_ev": 1.11, "below_conduction_edge_in_hse06_ev": 3.99}], "u_by_charge_in_hse06_ev": {"0": 0.18, "−1": 1.49, "−2": -1.09}, "states_in_hse06": [{"charge": "+1", "unpaired_electrons": 2, "carriers": "on or beside the defect", "lowest_of_the_charges_tried_at_fermi_levels": "below 1.72 eV", "formation_energy_in_hse06_ev": 1.61, "formation_energy_in_r2scan_ev": 2.32, "correction_included_in_hse06_ev": 0.16, "bonds_of_the_added_N": "O at 1.25, Y at 2.55, Y at 2.69, Y at 2.75 Å", "new_bonds_between_anions": ["O44–N106 at 1.25 Å"], "atoms_with_most_spin": [{"atom": "N106", "spin": 1.28}, {"atom": "O44", "spin": 0.55, "from_the_added_atom_angstrom": 1.3, "bonds": "N at 1.25, Y at 2.45, Y at 2.45, Y at 2.71 Å"}], "other_minima": [{"uncorrected_energy_over_this_in_hse06_ev": 0.11, "unpaired_electrons": 0}, {"uncorrected_energy_over_this_in_hse06_ev": 0.54, "unpaired_electrons": 0}], "unpaired_electrons_tried_in_either_method": [0, 2], "starts": {"HSE06": 3, "r²SCAN": 15}, "largest_force_ev_per_angstrom": 0.007, "relaxed_positions_of_atoms_that_moved_over_0.15_angstrom": {"O10": [8.5, 10.61, 4.84], "O11": [7.87, 7.45, 2.25], "O30": [10.33, 9.09, 2.96], "O44": [7.76, 9.46, 7.71], "O47": [10.63, 8.88, 11.63], "O60": [6.76, 8.27, 4.81], "Y65": [12.26, 10.36, 12.08], "Y67": [9.36, 9.3, 9.89], "Y96": [9.12, 8.53, 4.77], "Y102": [5.75, 8.35, 6.83], "Y104": [8.67, 11.56, 6.86], "N106": [8.71, 8.77, 7.28]}}, {"charge": "0", "unpaired_electrons": 1, "carriers": "on or beside the defect", "lowest_of_the_charges_tried_at_fermi_levels": "above 1.72 eV and below 1.90 eV", "formation_energy_in_hse06_ev": 3.33, "formation_energy_in_r2scan_ev": 3.2, "bonds_of_the_added_N": "O at 1.37, Y at 2.42, Y at 2.47, Y at 2.68 Å", "new_bonds_between_anions": ["O44–N106 at 1.37 Å"], "atoms_with_most_spin": [{"atom": "N106", "spin": 0.68}, {"atom": "O44", "spin": 0.22, "from_the_added_atom_angstrom": 1.4, "bonds": "N at 1.37, Y at 2.35, Y at 2.36, Y at 2.53, Y at 2.97 Å"}], "other_minima": [{"uncorrected_energy_over_this_in_hse06_ev": 0.2, "unpaired_electrons": 1}], "unpaired_electrons_tried_in_either_method": [1, 3], "starts": {"HSE06": 2, "r²SCAN": 16}, "largest_force_ev_per_angstrom": 0.034, "relaxed_positions_of_atoms_that_moved_over_0.15_angstrom": {"O11": [7.73, 7.33, 2.1], "O44": [7.65, 9.55, 7.79], "Y82": [8.79, 6.18, 7.64], "Y96": [9.12, 8.6, 4.95], "Y102": [5.83, 8.41, 6.83], "N106": [8.73, 8.84, 7.33]}}, {"charge": "−1", "unpaired_electrons": 0, "carriers": "on or beside the defect", "lowest_of_the_charges_tried_at_fermi_levels": "above 1.90 eV and below 2.84 eV", "formation_energy_in_hse06_ev": 5.23, "formation_energy_in_r2scan_ev": 4.25, "correction_included_in_hse06_ev": 0.02, "bonds_of_the_added_N": "O at 1.50, Y at 2.33, Y at 2.42, Y at 2.50, Y at 2.69 Å", "new_bonds_between_anions": ["O44–N106 at 1.50 Å"], "unpaired_electrons_tried_in_either_method": [0, 2], "starts": {"HSE06": 1, "r²SCAN": 17}, "largest_force_ev_per_angstrom": 0.021, "relaxed_positions_of_atoms_that_moved_over_0.15_angstrom": {"O35": [4.87, 9.37, 8.73], "O44": [7.48, 9.69, 7.96], "Y82": [8.76, 6.24, 7.62], "N106": [8.57, 8.9, 7.3]}}, {"charge": "−2", "unpaired_electrons": 1, "carriers": "on or beside the defect", "formation_energy_in_hse06_ev": 8.62, "formation_energy_in_r2scan_ev": 6.68, "correction_included_in_hse06_ev": 0.26, "bonds_of_the_added_N": "Y at 2.27, Y at 2.33, Y at 2.48, Y at 2.70, Y at 2.96 Å", "atoms_with_most_spin": [{"atom": "N106", "spin": 0.79}, {"atom": "O44", "spin": 0.13, "from_the_added_atom_angstrom": 2.4, "bonds": "Y at 2.14, Y at 2.18, Y at 2.24, Y at 2.81 Å"}], "unpaired_electrons_tried_in_either_method": [1], "starts": {"HSE06": 1, "r²SCAN": 18}, "largest_force_ev_per_angstrom": 0.053, "relaxed_positions_of_atoms_that_moved_over_0.15_angstrom": {"O8": [2.0, 9.43, 5.05], "O19": [11.33, 9.59, 9.14], "O34": [9.84, 6.91, 9.48], "O35": [4.71, 9.28, 8.75], "O44": [7.13, 10.05, 7.86], "O56": [7.38, 1.46, 7.75], "O57": [1.74, 8.35, 8.11], "Y66": [0.41, 9.45, 6.81], "Y75": [6.11, 11.2, 9.5], "Y82": [8.82, 6.31, 7.6], "Y96": [9.09, 8.59, 5.02], "Y102": [5.93, 8.56, 6.89], "N106": [9.1, 8.75, 7.28]}}, {"charge": "−3", "unpaired_electrons": 0, "lowest_of_the_charges_tried_at_fermi_levels": "above 2.84 eV", "formation_energy_in_hse06_ev": 10.91, "formation_energy_in_r2scan_ev": 8.22, "correction_included_in_hse06_ev": 0.62, "bonds_of_the_added_N": "Y at 2.25, Y at 2.33, Y at 2.42, Y at 2.54, Y at 2.56 Å", "unpaired_electrons_tried_in_either_method": [0], "starts": {"HSE06": 1, "r²SCAN": 10}, "largest_force_ev_per_angstrom": 0.028, "relaxed_positions_of_atoms_that_moved_over_0.15_angstrom": {"O8": [1.94, 9.49, 5.05], "O13": [8.14, 4.48, 8.92], "O32": [4.26, 6.86, 6.03], "O34": [9.81, 6.97, 9.48], "O35": [4.85, 9.37, 8.77], "O44": [6.36, 10.99, 7.12], "O54": [4.73, 9.81, 5.34], "O56": [7.46, 1.74, 7.9], "O58": [10.52, 5.04, 6.93], "O59": [6.24, 3.98, 4.99], "Y64": [5.98, 2.12, 6.44], "Y75": [6.12, 11.3, 9.46], "Y82": [8.73, 6.37, 7.63], "Y99": [5.91, 4.84, 9.13], "Y102": [6.11, 8.78, 6.9], "N106": [8.48, 8.9, 7.37]}}]}